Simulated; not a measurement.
{"formula": "ErCo3P2", "space_group": "Pmmn", "property": "orbital make-up of the electronic states", "method": {"name": "r²SCAN, with Löwdin's projections of the states", "program": "our DFT code", "known_error": "In our tests on 61 crystals, our DFT code and VASP agreed within 0.05 eV on a centre and 1 point on a share nine times in ten, but another choice of orbitals often changes a share by 10 to 60% of itself, and typically moves a centre by 0.1 eV, or by 0.3 for an early metal's d and 0.7 for a metal's p."}, "notes": ["Our DFT code projects the states on free atoms' orbitals, made orthogonal by Löwdin's method, and our own script averages over energy, so counts and shares are approximate.", "A shell's centre is the mean energy of the middle 80% of its filled states, over all its element's atoms, and its marks are the means around their 10% and 90% points. Its count includes its share of the bonds, so a formally empty shell has one too.", "Energies are from the Fermi level, and states are counted down to −12 eV, or −17 for Er 5d and P 3p. A shell may have gaps between its marks, so its centre is a mean and needn't be a level. Weight in a distant band can pull a mark far out, and the centre too.", "Densities of states are of both spins, and are converged to about 5%, except beside narrow peaks and in dips. Those at the Fermi level are averaged over about 0.1 eV, so beside a steep edge they take in its tail.", "The rest of the states lies in shells that aren't named, such as most elements' outer s, or in no orbital, as between the atoms. Most metals' empty p shells aren't projected on, so their neighbours' counts and shares take in part of that weight.", "The d shell of Er is wide enough to take in part of the neighbours' states, so its weight in the filled states and at the Fermi level can be too high.", "The remaining notes are on the crystal's structure and ground state.", "Er is calculated as trivalent, with its 4f electrons held in the core, so their moment and levels are left out. Its PAW file is pslibrary's, regenerated with an added f projector that was set by agreement with VASP.", "r²SCAN puts the magnetic metals Cr, Fe and Co too low in energy beside many of their compounds, so one that has been made can seem unstable, most of all where that element is among its competing phases.", "r²SCAN can give a metal moments that are too large, or that the real one lacks, and can choose the wrong order."], "values": {"filled_shells": {"Er 5d": {"electrons_per_atom": 2.4, "centre_eV": null, "lower_mark_eV": null, "upper_mark_eV": -0.6}, "Co 3d": {"electrons_per_atom": 7.9, "centre_eV": -2.19, "lower_mark_eV": -4.7, "upper_mark_eV": -0.8}, "P 3p": {"electrons_per_atom": 3.7, "centre_eV": -5.2, "lower_mark_eV": -7.0, "upper_mark_eV": -2.5}}, "states_at_the_fermi_level_per_eV_per_atom": 0.43, "mean_states_per_eV_per_atom_in_ranges_from_the_fermi_level": {"−1.5 to 0 eV": 0.99, "−0.3 to 0 eV": 0.42, "0 to 0.3 eV": 0.55, "0 to 1.5 eV": 0.53}, "shares_at_the_fermi_level_percent": {"Co 3d": 62, "Er 5d": 18, "P 3p": 13, "the rest": 7}, "states_at_the_fermi_level_per_eV_per_atom_of_its_element": {"Er 5d": 0.46, "Co 3d": 0.53, "P 3p": 0.17}}, "structure": {"origin_choice": 2, "cell": {"a": 3.662, "b": 10.384, "c": 12.048}, "sites": [["Er", "2a", 0.25, 0.25, 0.0217], ["Er", "4e", 0.25, 0.0678, 0.294], ["Co", "2a", 0.25, 0.25, 0.487], ["Co", "2b", 0.25, 0.75, 0.3442], ["Co", "2b", 0.25, 0.75, 0.7968], ["Co", "4e", 0.25, 0.1295, 0.7903], ["Co", "4e", 0.25, 0.5467, 0.0691], ["Co", "4e", 0.25, 0.5832, 0.5051], ["P", "2b", 0.25, 0.75, 0.1557], ["P", "2b", 0.25, 0.75, 0.6184], ["P", "4e", 0.25, 0.0959, 0.607], ["P", "4e", 0.25, 0.5613, 0.8843]], "relaxed_in": "r²SCAN", "starting_structure": "a calculated one from the Materials Project"}, "ground_state": {"method": "r²SCAN", "program": "our DFT code", "energy_above_hull_meV_per_atom": 1, "magnetic_order_without_4f_moments": "ferromagnetic"}, "notes_on_the_results": {"notes": ["Part of Er 5d lies far down, among the s bands, which pull its lower mark down to −10.1 eV, and can pull its centre too, which comes out at −3.58 eV, so neither is given as a value.", "Within 1.5 eV of the Fermi level the density of states, per eV and atom and averaged over about 0.1 eV, is highest (1.88) at the lower end of that range. Within 1.5 eV of the Fermi level it is lowest (0.38) at +1.30 eV."]}, "run_times": {"this_property": ["Our DFT code, r²SCAN single point with density of states (36 atoms, 120 k-points, 756-point k-mesh for the density of states, spin-polarised): 8.0 min on 16 vCPUs (AMD EPYC)."]}}